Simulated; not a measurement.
{"formula": "Sr2FeAl3O8", "space_group": "P2_1", "property": "phonon spectrum", "method": {"name": "harmonic phonons by finite displacements in r²SCAN+U", "program": "The DFT code for the forces and phonopy 4.13 for the interpolation, with our own scripts for the force constants and sums", "known_error": "In our tests of r²SCAN on magnetic insulators, mostly with a U, the highest optical frequency at Γ, without any longitudinal shift, was typically 1% from the measured one and at worst 35% (17 crystals), and the entropy, which lacks the spins' part, up to 22% too low (4)."}, "notes": ["The force constants are from frozen waves at 8 distinct wavevectors, on a superlattice that is at least 10 Å across.", "The LO–TO splitting is from Born charges and ε∞ found by perturbation theory with PBEsol+U, on the crystal as relaxed in PBEsol+U, with a U of 3.5 eV on Fe, so the longitudinal modes and the highest frequency are less sure than the rest.", "The optical frequencies at Γ are without the shift of the longitudinal modes.", "The sums over the modes are given whether or not the crystal survives to each temperature, and leave out anharmonicity, thermal expansion and the spins' part.", "An instability between the calculated wavevectors could be missed, as could a weak one to a uniform strain.", "The Debye temperature is that of a Debye spectrum with the same mean frequency, and can lie far from the usual one, which rests on the sound waves.", "The dispersion's lines are in the reciprocal axes of the conventional cell, and run from Γ up to the wave that doubles the primitive cell. A point with * is interpolated, which is least sure for the lowest branches, and can make a real mode imaginary. At ζ = 0 the longitudinal modes have their shift for that direction.", "Wavevectors q are in the reciprocal axes of the conventional cell.", "The remaining notes are on the crystal's structure and ground state.", "In our tests on oxides, the gap in r²SCAN with a U missed measured ones by 0.5 eV on average, and was about as often too wide as too narrow.", "r²SCAN+U can choose the wrong magnetic order, or give one to a crystal that really has none."], "caution": "The crystal's structure or ground state is in some doubt; see the notes after the results.", "structure": {"cell": {"a": 5.251, "b": 8.865, "c": 8.473, "beta": 93.91}, "sites": [["Sr", "2a", 0.194, 0, 0.0315], ["Sr", "2a", 0.2528, 0.0095, 0.4869], ["Fe", "2a", 0.2941, 0.3362, 0.8093], ["Al", "2a", 0.1934, 0.6746, 0.3257], ["Al", "2a", 0.2166, 0.6808, 0.7104], ["Al", "2a", 0.2759, 0.3485, 0.205], ["O", "2a", 0.0503, 0.8009, 0.8318], ["O", "2a", 0.0933, 0.4981, 0.7323], ["O", "2a", 0.0995, 0.1588, 0.7888], ["O", "2a", 0.1118, 0.7296, 0.5155], ["O", "2a", 0.3414, 0.4977, 0.3378], ["O", "2a", 0.365, 0.4044, 0.0172], ["O", "2a", 0.3834, 0.8247, 0.268], ["O", "2a", 0.4471, 0.1833, 0.2643]], "relaxed_in": "r²SCAN+U (U = 2.5 eV on Fe)", "starting_structure": "a calculated one from the Materials Project"}, "values": {"has_imaginary_modes": false, "highest_frequency_cm-1": 899, "optical_frequencies_at_gamma_cm-1": [69, 76, 87, 99, 99, 101, 107, 111, 116, 123, 128, 132, 135, 135, 148, 151, 164, 165, 180, 180, 190, 202, 212, 213, 220, 226, 228, 242, 248, 259, 271, 274, 285, 288, 313, 318, 323, 344, 352, 356, 357, 375, 376, 387, 388, 404, 411, 411, 430, 459, 460, 481, 496, 530, 536, 565, 568, 583, 589, 602, 604, 635, 663, 670, 679, 723, 724, 743, 756, 770, 779, 788, 788, 812, 815, 827, 845, 849, 859, 864, 870], "highest_longitudinal_frequency_at_gamma_cm-1": 897, "frequencies_at_zone_boundary_cm-1": {"q = (0, 0, 1/2)": [55, 59, 60, 70, 70, 81, 94, 99, 99, 106, 111, 113, 123, 135, 135, 140, 152, 152, 154, 157, 158, 159, 175, 182, 197, 203, 217, 219, 227, 235, 236, 246, 268, 279, 291, 301, 301, 305, 314, 317, 342, 345, 347, 368, 379, 381, 394, 395, 399, 415, 425, 426, 468, 471, 485, 486, 532, 534, 565, 569, 585, 592, 599, 602, 638, 664, 674, 677, 724, 728, 744, 763, 784, 787, 788, 811, 812, 819, 835, 843, 857, 859, 871, 899], "q = (1/2, 0, 0)": [56, 67, 74, 84, 87, 88, 91, 97, 99, 107, 117, 124, 133, 136, 137, 145, 150, 150, 161, 168, 179, 182, 190, 198, 204, 205, 214, 218, 222, 226, 239, 246, 247, 251, 268, 286, 289, 294, 310, 329, 331, 344, 352, 357, 370, 377, 386, 389, 400, 412, 419, 425, 467, 469, 488, 501, 504, 534, 544, 574, 587, 594, 608, 613, 659, 665, 677, 703, 729, 741, 746, 752, 764, 774, 799, 805, 832, 834, 843, 847, 854, 856, 869, 874], "q = (0, 1/2, 0)": [57, 57, 64, 64, 86, 86, 98, 98, 106, 106, 119, 119, 124, 124, 135, 135, 148, 148, 160, 160, 169, 169, 182, 182, 199, 199, 205, 205, 228, 228, 250, 250, 271, 271, 289, 289, 302, 302, 317, 317, 342, 342, 366, 366, 376, 376, 388, 388, 406, 406, 425, 425, 458, 458, 492, 492, 537, 537, 568, 568, 585, 585, 609, 609, 662, 662, 672, 672, 725, 725, 755, 755, 774, 774, 793, 793, 822, 822, 836, 836, 865, 865, 883, 883], "q = (0, 1/2, 1/2)": [62, 62, 75, 75, 82, 82, 91, 91, 109, 109, 122, 122, 131, 131, 137, 137, 149, 149, 156, 156, 165, 165, 172, 172, 189, 189, 207, 207, 227, 227, 256, 256, 277, 277, 288, 288, 303, 303, 320, 320, 345, 345, 356, 356, 366, 366, 401, 401, 409, 409, 423, 423, 467, 467, 492, 492, 537, 537, 569, 569, 582, 582, 607, 607, 649, 649, 677, 677, 725, 725, 754, 754, 783, 783, 796, 796, 820, 820, 829, 829, 863, 863, 890, 890], "q = (1/2, 1/2, 1/2)": [62, 62, 84, 84, 89, 89, 103, 103, 112, 112, 118, 118, 124, 124, 140, 140, 152, 152, 163, 163, 182, 182, 190, 190, 203, 203, 216, 216, 235, 235, 242, 242, 259, 259, 272, 272, 296, 296, 312, 312, 326, 326, 352, 352, 369, 369, 395, 395, 406, 406, 425, 425, 463, 463, 491, 491, 524, 524, 569, 569, 598, 598, 606, 606, 657, 657, 681, 681, 732, 732, 752, 752, 767, 767, 803, 803, 830, 830, 852, 852, 855, 855, 872, 872], "q = (1/2, 0, 1/2)": [62, 65, 76, 77, 85, 88, 91, 99, 109, 113, 116, 128, 128, 133, 140, 146, 149, 156, 158, 172, 177, 181, 181, 187, 194, 195, 209, 220, 229, 231, 236, 251, 254, 270, 273, 280, 287, 305, 308, 313, 321, 332, 352, 355, 364, 384, 399, 399, 408, 409, 413, 427, 462, 469, 490, 494, 510, 541, 548, 574, 585, 595, 602, 612, 658, 660, 683, 696, 733, 734, 749, 753, 766, 767, 801, 806, 823, 835, 844, 846, 858, 861, 870, 876], "q = (1/2, 1/2, 0)": [63, 63, 82, 82, 90, 90, 99, 99, 111, 111, 117, 117, 130, 130, 137, 137, 157, 157, 166, 166, 177, 177, 197, 197, 206, 206, 215, 215, 232, 232, 243, 243, 251, 251, 268, 268, 291, 291, 321, 321, 344, 344, 348, 348, 361, 361, 395, 395, 403, 403, 421, 421, 462, 462, 497, 497, 521, 521, 566, 566, 593, 593, 618, 618, 650, 650, 688, 688, 733, 733, 750, 750, 771, 771, 803, 803, 831, 831, 848, 848, 855, 855, 872, 872]}, "dispersion_cm-1": {"(ζ, 0, 0)": {"ζ = 0": [0, 0, 0, 71, 76, 87, 99, 100, 106, 107, 111, 118, 123, 128, 132, 135, 138, 148, 151, 164, 166, 180, 189, 203, 204, 212, 214, 220, 226, 228, 242, 249, 260, 271, 274, 285, 288, 313, 318, 323, 344, 352, 357, 358, 375, 384, 387, 391, 404, 411, 411, 444, 460, 464, 481, 496, 531, 536, 568, 569, 583, 601, 602, 605, 635, 666, 670, 687, 724, 737, 743, 758, 770, 782, 788, 805, 812, 827, 843, 849, 858, 864, 866, 880], "ζ = 1/4*": [47, 55, 70, 81, 83, 87, 95, 96, 104, 107, 109, 116, 126, 135, 138, 140, 147, 153, 164, 168, 170, 179, 185, 188, 192, 202, 207, 215, 230, 238, 242, 251, 256, 260, 271, 279, 285, 309, 313, 323, 336, 352, 356, 363, 377, 384, 385, 389, 398, 405, 418, 434, 464, 476, 481, 503, 514, 529, 554, 578, 581, 595, 598, 610, 649, 667, 675, 702, 728, 739, 744, 756, 768, 778, 794, 804, 823, 830, 835, 848, 856, 863, 868, 877], "ζ = 1/2": [56, 67, 74, 84, 87, 88, 91, 97, 99, 107, 117, 124, 133, 136, 137, 145, 150, 150, 161, 168, 179, 182, 190, 198, 204, 205, 214, 218, 222, 226, 239, 246, 247, 251, 268, 286, 289, 294, 310, 329, 331, 344, 352, 357, 370, 377, 386, 389, 400, 412, 419, 425, 467, 469, 488, 501, 504, 534, 544, 574, 587, 594, 608, 613, 659, 665, 677, 703, 729, 741, 746, 752, 764, 774, 799, 805, 832, 834, 843, 847, 854, 856, 869, 874]}, "(0, ζ, 0)": {"ζ = 0": [0, 0, 0, 69, 78, 88, 99, 101, 102, 108, 112, 116, 125, 131, 131, 135, 138, 148, 157, 165, 169, 180, 184, 190, 207, 213, 218, 222, 226, 228, 241, 248, 259, 271, 275, 285, 288, 313, 318, 323, 345, 352, 356, 363, 375, 376, 388, 399, 409, 411, 411, 430, 459, 461, 481, 497, 529, 540, 565, 568, 589, 589, 604, 624, 638, 663, 673, 679, 723, 728, 752, 756, 776, 779, 788, 793, 815, 823, 845, 847, 859, 859, 870, 886], "ζ = 1/4*": [29, 33, 53, 77, 77, 86, 95, 99, 106, 107, 114, 118, 120, 130, 134, 136, 140, 151, 161, 162, 168, 175, 183, 185, 203, 205, 207, 217, 224, 236, 242, 252, 261, 273, 282, 289, 292, 309, 318, 321, 344, 345, 363, 365, 371, 377, 388, 394, 406, 409, 417, 429, 458, 461, 485, 496, 532, 541, 566, 568, 586, 587, 605, 616, 649, 664, 672, 676, 724, 727, 753, 756, 775, 776, 790, 793, 818, 823, 838, 842, 862, 864, 874, 886], "ζ = 1/2": [57, 57, 64, 64, 86, 86, 98, 98, 106, 106, 119, 119, 124, 124, 135, 135, 148, 148, 160, 160, 169, 169, 182, 182, 199, 199, 205, 205, 228, 228, 250, 250, 271, 271, 289, 289, 302, 302, 317, 317, 342, 342, 366, 366, 376, 376, 388, 388, 406, 406, 425, 425, 458, 458, 492, 492, 537, 537, 568, 568, 585, 585, 609, 609, 662, 662, 672, 672, 725, 725, 755, 755, 774, 774, 793, 793, 822, 822, 836, 836, 865, 865, 883, 883]}, "(0, 0, ζ)": {"ζ = 0": [0, 0, 0, 71, 76, 87, 99, 101, 107, 107, 111, 116, 123, 128, 132, 135, 137, 151, 156, 164, 167, 180, 187, 190, 203, 212, 214, 220, 228, 232, 242, 249, 260, 273, 274, 285, 288, 313, 318, 323, 344, 353, 357, 365, 375, 375, 387, 404, 406, 411, 418, 437, 459, 460, 481, 496, 530, 536, 566, 568, 583, 592, 602, 606, 635, 670, 670, 679, 724, 728, 743, 770, 775, 786, 788, 811, 812, 827, 834, 846, 849, 860, 864, 897], "ζ = 1/4*": [34, 37, 53, 64, 79, 82, 89, 99, 103, 110, 114, 116, 118, 131, 135, 140, 143, 147, 154, 160, 166, 175, 180, 186, 197, 210, 215, 220, 224, 235, 240, 251, 269, 272, 276, 288, 301, 311, 313, 322, 344, 348, 355, 361, 378, 380, 391, 400, 402, 414, 418, 433, 462, 467, 482, 491, 530, 535, 565, 569, 584, 591, 601, 604, 636, 667, 672, 678, 724, 728, 743, 765, 781, 786, 788, 810, 813, 823, 835, 845, 852, 860, 868, 898], "ζ = 1/2": [55, 59, 60, 70, 70, 81, 94, 99, 99, 106, 111, 113, 123, 135, 135, 140, 152, 152, 154, 157, 158, 159, 175, 182, 197, 203, 217, 219, 227, 235, 236, 246, 268, 279, 291, 301, 301, 305, 314, 317, 342, 345, 347, 368, 379, 381, 394, 395, 399, 415, 425, 426, 468, 471, 485, 486, 532, 534, 565, 569, 585, 592, 599, 602, 638, 664, 674, 677, 724, 728, 744, 763, 784, 787, 788, 811, 812, 819, 835, 843, 857, 859, 871, 899]}}, "density_of_states": {"bin_width_cm-1": 50, "percent_of_modes": [0, 9, 11, 10, 7, 7, 6, 7, 5, 5, 3, 5, 3, 4, 3, 5, 6, 5]}, "mean_frequency_cm-1": 401, "mean_frequency_by_element_cm-1": {"Sr": 126, "Fe": 287, "Al": 483, "O": 454}, "debye_temperature_of_the_mean_frequency_K": 770, "widest_gap_cm-1": 19, "branch_groups": [{"branches": 52, "range_cm-1": [0, 449], "kinetic_energy_percent": {"O": 52, "Sr": 23, "Al": 16}}, {"branches": 12, "range_cm-1": [458, 624], "kinetic_energy_percent": {"O": 60, "Al": 31}}, {"branches": 4, "range_cm-1": [634, 704], "kinetic_energy_percent": {"Al": 52, "O": 46}}, {"branches": 16, "range_cm-1": [723, 899], "kinetic_energy_percent": {"O": 75, "Al": 24}}], "zero_point_energy_meV_per_atom": 74.7, "vibrational_free_energy_meV_per_atom": {"50 K": 74, "100 K": 73, "200 K": 63, "298 K": 47, "600 K": -37, "1000 K": -202}, "vibrational_entropy_J_per_K_mol_atoms": {"50 K": 1.4, "100 K": 5.1, "200 K": 12.7, "298 K": 19.1, "600 K": 33.4, "1000 K": 45.4}, "isochoric_heat_capacity_J_per_K_mol_atoms": {"50 K": 3.2, "100 K": 7.8, "200 K": 14.1, "298 K": 17.9, "600 K": 22.6, "1000 K": 24.0}, "isochoric_specific_heat_at_298_K_J_per_g_K": 0.571, "mean_on_site_force_constant_N_per_m": {"Sr": 103, "Fe": 383, "Al": 460, "O": 253}, "rms_displacement_along_one_axis_at_298_K_Å": {"Sr": 0.094, "Fe": 0.078, "Al": 0.075, "O": 0.1}, "rms_displacement_along_one_axis_at_0_K_Å": {"Sr": 0.043, "Fe": 0.04, "Al": 0.044, "O": 0.06}, "rms_displacement_by_axis_at_298_K_Å": {"Sr": {"a": 0.095, "b": 0.096, "c": 0.091}, "Fe": {"a": 0.07, "b": 0.078, "c": 0.085}, "Al": {"a": 0.072, "b": 0.075, "c": 0.077}, "O": {"a": 0.096, "b": 0.099, "c": 0.105}}}, "ground_state": {"method": "r²SCAN+U", "program": "dft", "energy_above_hull_meV_per_atom": 22, "magnetic_order": "antiferromagnetic", "kind_of_order_is_decided_in_this_method": false}, "notes_on_the_results": {"notes": ["The zone's boundary is listed only where a wave doubles the cell. The softest mode there has 42% of its kinetic energy on Sr, 37% on O and 14% on Al. O moves furthest.", "The forces are those of its calculated antiferromagnetic order at 0 K.", "The remaining notes are on the crystal's structure and ground state.", "The magnetic order is undecided, since the lowest states are too close to rank with confidence.", "The gap depends on the order: in r²SCAN+U and on the same k-points, another state, with a net moment of 5.0 μB per formula unit, has a gap that is 0.11 eV narrower."]}, "run_times": {"this_property": ["r²SCAN+U single point, 379 runs (spin-polarised): from 14 s to 84 s (both of those: 28 atoms, 32 k-points) on 16 vCPUs, summing to 3.6 h.", "PBEsol+U single point, 2 runs (28 atoms, spin-polarised): 27 s (24 k-points) and 2.1 min (108 k-points) on 4 vCPUs (Intel Xeon 6975P-C).", "PBEsol+U relaxation (28 atoms, 24 k-points, spin-polarised, 5 steps): 87 s on 4 vCPUs (Intel Xeon Platinum 8375C).", "PBEsol+U single point with band energies (28 atoms, 108 k-points, bands at 101 k-points, spin-polarised): 3.5 min on 4 vCPUs (AMD EPYC 9R45).", "PBEsol+U single point with band energies (28 atoms, 108 k-points, bands at 69 k-points, spin-polarised): 72 s on 16 vCPUs (AMD EPYC).", "PBEsol+U DFPT permittivity and Born charges with their ground state (28 atoms, 45 k-points, further k-points of its own for the field's response, spin-polarised): 94 s on 16 vCPUs (AMD EPYC).", "phonopy, phonon spectrum and thermal properties from given force constants (28 atoms): 8 s on 4 vCPUs (AMD EPYC).", "phonopy, phonon density of states from given force constants (28 atoms): 4 s on 4 vCPUs (AMD EPYC).", "phonopy, phonon dispersion from given force constants (28 atoms): 2 s on 4 vCPUs (AMD EPYC).", "Together these used 59 vCPU-hours."]}}